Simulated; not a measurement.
{"formula": "BaHo2CoO5", "space_group": "Pnma", "property": "band gap", "method": {"name": "HSE06, without phonons or spin–orbit coupling", "program": "our DFT code", "known_error": "In our tests on 44 magnetic insulators of 3d metals, HSE06 missed the measured gap, mostly an edge of absorption, by 0.7 eV on average, and was usually too wide."}, "notes": ["Whether the gap is direct is judged in the zone of the magnetic cell, which is twice as large as the crystal's primitive cell and folds its bands.", "Real 4f levels can lie within the gap, and absorb light below it.", "Excitations within a partly filled d shell can absorb light far below this gap.", "The remaining notes are on the crystal's structure and ground state.", "Ho is calculated as trivalent, with its 4f electrons held in the core, so their moment and levels are left out. Its PAW file is pslibrary's, regenerated with an added f projector that was set by agreement with VASP.", "r²SCAN+U can choose the wrong magnetic order, or give one to a crystal that really has none."], "caution": "The crystal's structure or ground state is in some doubt; see the notes after the results.", "values": {"band_gap_eV": 3.87, "gap_type": "direct", "least_direct_gap_eV": 3.87, "sizes_of_the_largest_moments_within_atomic_spheres_μB": {"Co": 2.51}}, "structure": {"cell": {"a": 12.227, "b": 5.692, "c": 7.03}, "sites": [["Ba", "4c", 0.0992, 0.25, 0.0789], ["Ho", "4c", 0.2083, 0.25, 0.6211], ["Ho", "4c", 0.4256, 0.25, 0.9016], ["Co", "4c", 0.3468, 0.25, 0.307], ["O", "4c", 0.3977, 0.25, 0.577], ["O", "8d", 0.0654, 0.5029, 0.6665], ["O", "8d", 0.2247, 0.4991, 0.3618]], "relaxed_in": "r²SCAN+U (U = 2.3 eV on Co)", "starting_structure": "a measured one from the Crystallography Open Database"}, "ground_state": {"method": "r²SCAN+U", "program": "our DFT code", "energy_above_hull_meV_per_atom": 0, "band_gap_eV": 2.91, "magnetic_order_without_4f_moments": "antiferromagnetic"}, "notes_on_the_results": {"notes": ["The remaining notes are on the crystal's structure and ground state.", "Learned potentials relaxed some other structures of this formula and put them higher, and DFT didn't calculate them, so one may still be lower."]}, "run_times": {"this_property": ["Our DFT code, HSE06 single point with band energies (72 atoms, 4 k-points, bands at 5 k-points, spin-polarised): 65 min on 32 vCPUs (AMD EPYC)."]}}